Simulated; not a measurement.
{"title": "GaCH₃(g) → GaCH₃*, on H-covered InN(000-1)", "sort": "adsorption of a growth species", "process": "epitaxy on InN from the vapour, or its doping, pretreatment or contamination", "equation": "GaCH₃(g) → GaCH₃*", "surface": "H-covered InN(000-1): the face that ends in N. Three top atoms in four bear H. In the equation, * marks a group on the surface.", "molecules": ["monomethylgallium"], "series": [{"series": "adsorption of a growth species, as the crystal changes (reaction: GaCH₃(g) → GaCH₃*; face: (000-1); cover: H; with one top atom in four uncovered)", "what_changes": "the crystal", "here": "InN"}, {"series": "adsorption of a growth species, as the face changes (reaction: GaCH₃(g) → GaCH₃*; crystal: InN; cover: H)", "what_changes": "the face", "here": "(000-1), with one top atom in four uncovered"}, {"series": "adsorption of a growth species, as the reaction changes (crystal: InN; face: (000-1); cover: H; with one top atom in four uncovered)", "what_changes": "the reaction", "here": "GaCH₃(g) → GaCH₃*"}], "method": {"slab": "The slab has 8 atomic layers, and was built at the bulk's r²SCAN+rVV10 lattice constants. Its lowest two layers are held, as is the underside's ending of H on three dangling bonds in four and NH₃ on the fourth. The top's reconstruction and cover were chosen, and weren't tested against others. For this record DFT relaxed all but the 45 held atoms of the slab's 126 (In₄₈N₅₁H₂₇), in a periodic cell of 12.25 by 12.25 Å at 120° (1.30 nm²) that is 27.5 Å high.", "dft": "Plane-wave PAW DFT in our DFT code, with a cutoff of 510 eV (around which the plane waves fade out), a 2×2 mesh of k-points shifted from Γ by 0.5 and 0.5 of a step, Gaussian smearing of 0.02 eV and a dipole correction. Each gas is one molecule in a box, at the same cutoff. Structures were converged on r²SCAN+rVV10's own forces, to 0.03 eV/Å unless a doubt says otherwise, by our optimiser, in which a learned potential only chooses the next point. Each energy is then a single point with a search for lower electronic states, magnetic ones included. The values in HSE06-D3(BJ), rev-vdW-DF2, RPBE and ωB97M-V are such single points on r²SCAN+rVV10's structures, and not those methods' own minima or saddles. RPBE has no dispersion term, so can put a state that dispersion binds, as it does a large adsorbed molecule, far too high.", "search": "Where a state's sites or forms were searched, that was done with the potential PET-MAD (PET-MAD-S 1.6, learned from r²SCAN without spin), with D3(BJ) added. DFT relaxed the lowest few, and its lowest is given, passing over any that were seen to have split or swapped atoms. A lower form may exist."}, "known_errors": ["This sort of step hasn't been checked against measurements. Where 17 of our saddles' energies from the gas were set against experiments, mostly for small molecules on silicon and metals, r²SCAN+rVV10 was off by 0.38 eV on average (70% of their mean size), and too low in 16. On the same structures the error was 0.30 eV (55%) in rev-vdW-DF2, 0.28 eV (51%) in RPBE.", "On our structures, mostly of non-metals, VASP's single points repeated 133 of r²SCAN+rVV10's barriers to 0.008 eV on average (1% of their mean size), and 159 reaction energies to 0.012 eV (1%). A finer k-mesh moved such values by under 0.01 eV on average (under 1%), and by 0.17 eV at most.", "Energies are electronic ones, extrapolated to no smearing, with no zero-point, thermal or entropy terms and no spin–orbit coupling. They hold for this slab and coverage, and the slab's size wasn't varied for this case."], "values": [{"quantity": "adsorption energy", "definition": "The energy with the molecule in the lowest place that was found, less that of the surface and the molecule apart, so it's negative where it binds. No path from the gas was calculated. Forms in which it takes a covering atom from the surface, which can lie lower, were passed over.", "eV": {"r²SCAN+rVV10": -1.65, "HSE06-D3(BJ)": -1.63, "rev-vdW-DF2": -1.39, "RPBE": -0.73}, "agreement": "The slab's 3 methods with dispersion agree on the sign, and span 0.26 eV, or 16% of r²SCAN+rVV10's value. RPBE, without dispersion, has the same sign as r²SCAN+rVV10."}], "states": {"about": "All of these are r²SCAN+rVV10's, unless a key names another method. An atom's number is its place in the cell, and a bonded neighbour is any atom within about 1.3 times the sum of the covalent radii, which at a saddle can be a mere contact. A slab's gap and edges are those of the whole thin slab at its k-points, surface states and underside included, so they aren't the material's own. Those points omit Γ, so they can overstate even the slab's gap, and serve only to compare states. Where a molecule has no bound empty level, its LUMO is a state of its box. The dipole is the whole cell's, and is positive where its positive end is on top.", "each": [{"state": "the surface", "formula": "In₄₈N₅₁H₂₇", "forms_relaxed_by_dft": 1, "gap_eV": {"r²SCAN+rVV10": 1.37, "HSE06-D3(BJ)": 1.98}, "band_edges_from_the_vacuum_eV": {"r²SCAN+rVV10": {"highest_filled": -4.45, "lowest_empty": -3.08}, "HSE06-D3(BJ)": {"highest_filled": -4.82, "lowest_empty": -2.84}}, "dipole_e_Å": 0.19}, {"state": "GaCH₃ in the gas", "formula": "GaCH₃", "bonded_neighbours_Å": {"Ga1": "C2 2.02", "C2": "H5 1.10, H3 1.10, H4 1.10, Ga1 2.02"}, "bader_charges_e": {"Ga1": 0.51, "C2": -0.47}, "homo_lumo_gap_eV": {"r²SCAN+rVV10": 3.1, "HSE06-D3(BJ)": 3.63}}, {"state": "GaCH₃ on the surface", "formula": "GaIn₄₈CH₃₀N₅₁", "forms_relaxed_by_dft": 5, "bonded_neighbours_Å": {"Ga127": "N1 2.00, C128 2.03", "C128": "H130 1.09, H129 1.10, H131 1.10, Ga127 2.03"}, "bader_charges_e": {"Ga127": 0.58, "C128": -0.4}, "gap_eV": {"r²SCAN+rVV10": 0.45, "HSE06-D3(BJ)": 0.68}, "band_edges_from_the_vacuum_eV": {"r²SCAN+rVV10": {"highest_filled": -4.03, "lowest_empty": -3.59}, "HSE06-D3(BJ)": {"highest_filled": -4.16, "lowest_empty": -3.48}}, "dipole_e_Å": -0.24, "positions_Å": "N1 4.09 0.01 17.75; Ga127 4.38 0.23 19.71; C128 2.80 -0.78 20.51; H129 2.78 -1.79 20.07; H130 2.81 -0.86 21.59; H131 1.87 -0.26 20.22"}]}, "run_times": ["relaxations with the learned potential PET-MAD and D3(BJ) (131 atoms): 251 s on 8 vCPUs (AMD EPYC).", "r²SCAN+rVV10 relaxation in our DFT code, with the learned potential PET-MAD choosing the steps, 6 runs (126 to 131 atoms): 112 to 775 s each on 16 vCPUs (AMD EPYC, Intel Xeon).", "r²SCAN+rVV10 single point in our DFT code, with a search for lower electronic states, 6 runs (126 to 131 atoms): 156 to 517 s each on 16 vCPUs (AMD EPYC, AMD EPYC 9755, Intel Xeon).", "rev-vdW-DF2 single point in our DFT code, with a search for lower electronic states, 2 runs (126 to 131 atoms): 158 to 181 s each on 16 vCPUs (AMD EPYC, AMD EPYC 9755).", "RPBE single point in our DFT code, with a search for lower electronic states, 2 runs (126 to 131 atoms): 150 to 199 s each on 16 vCPUs (AMD EPYC, AMD EPYC 9755).", "HSE06-D3(BJ) single point in our DFT code, with a search for lower electronic states, 2 runs (126 to 131 atoms): 26 to 28 s each on one H100.", "ωB97M-V single point in our DFT code, with a search for lower electronic states (126 atoms): 68 s on one H100.", "r²SCAN+rVV10 relaxation of a molecule in our DFT code, with the learned potential PET-MAD choosing the steps (5 atoms): 16 s on 8 vCPUs (AMD EPYC).", "r²SCAN+rVV10 single point of a molecule in our DFT code, with a search for lower electronic states (5 atoms): 24 s on 8 vCPUs (AMD EPYC).", "rev-vdW-DF2 single point of a molecule in our DFT code, with a search for lower electronic states (5 atoms): 12 s on 8 vCPUs (AMD EPYC).", "RPBE single point of a molecule in our DFT code, with a search for lower electronic states (5 atoms): 10 s on 8 vCPUs (AMD EPYC).", "HSE06-D3(BJ) single point of a molecule in our DFT code, with a search for lower electronic states (5 atoms): 21 s on 8 vCPUs (AMD EPYC).", "ωB97M-V single point of a molecule in our DFT code, with a search for lower electronic states (5 atoms): 65 s on 8 vCPUs (AMD EPYC)."]}